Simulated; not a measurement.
{"material": "GaN with Mg on 16.7% of the cation sites and Ge on 16.7% of the cation sites, stress-free", "series": ["GaN with 8 Mg on cation sites and 8 X on cation sites, in a cell of 48 formula units, stress-free: the element X changes", "GaN with 8 X on cation sites and 8 Ge on cation sites, in a cell of 48 formula units, stress-free: the element X changes", "GaN with n Mg on cation sites and n Ge on cation sites, in a cell of 48 formula units, stress-free: the number n changes"], "method": "Plane-wave PAW DFT in our DFT code, with static nuclei, in a neutral periodic cell of 48 formula units, Ga32Mg8Ge8N48. Structures were searched with the learned potential PET-MAD, which also proposed the steps, and relaxed on r²SCAN+rVV10's forces at the k-point (¼, ¼, ¼). Values in r²SCAN, PBEsol and LDA are each relaxed again in that functional, on its own lattice, and HSE06's are single points on the r²SCAN+rVV10 structures. Energies, gaps and charges are taken on four k-points that include Γ, after a search for lower electronic states, which also tries spin in the main method, and in the others if the gap is narrow. A gap is between the last filled and the first empty level there, a defect's included. The smooth cutoff is centred at 570 eV, or 510 eV in HSE06. The cell's size and c/a are free, and it keeps its hexagonal or cubic shape. The cations are in one fixed quasi-random arrangement. Coordinations are Hoppe's effective ones, with their weighted bond lengths. The layered structure is the wurtzite's own cell, relaxed with each column's mean buckling held at zero, so it needn't be a minimum. Rock salt and zinc blende have a quasi-random arrangement of their own. Two cells' levels are lined up by the mean electrostatic potential at their N atoms. There is no vibrational, surface or interface energy.", "known_errors": ["The checks against measurements give mean differences, for r²SCAN+rVV10 unless another method is named. Our marks were set beforehand. A value's is in brackets, and changes between compositions or stresses have to be within 50% of their size, with 80% going the right way.", "The lattice constant a, against AlScN and GaScN films: 0.8% off on 13 values (mark 1%); the changes are 31% off; 9 of 9 go the right way. This met our marks.", "The ratio c/a, against AlScN, AlBN, GaScN and ZnMgO films: 0.9% off on 20 values (mark 1.5%); the changes are 33% off; 12 of 12 go the right way. This met our marks.", "The HSE06 gap, against AlScN, AlBN, AlYN and ZnMgO films: 12% off on 13 values (mark 10%); the changes are 39% off; 7 of 8 go the right way. This missed our marks.", "The dopant's share past which rock salt is lower than wurtzite, against where it first appears in films: 33% off on 4 values (mark 25%). This missed our marks. It's 49% against 35 to 40% in AlScN, 37% against 58% in ZnMgO, and 19% against 30% in AlCrN.", "Other dopants weren't checked, nor the effects of vacancies or strain.", "VASP's r²SCAN+rVV10 differs by 1% on 7 energies (of 339 meV per formula unit on average).", "In undoped crystals, on 33 energies (of 350 meV per formula unit on average), the differences from the RPA are 3% for r²SCAN+rVV10, 5% for r²SCAN, 9% for PBEsol, 6% for LDA and 4% for HSE06.", "A doped cell's stress-free phases are searched twice, the second time harder. So a lower form may remain.", "Another quasi-random arrangement of the dopants changed 36 energies between phases by 5% on average, and 27 meV per formula unit at most."], "energy_over_the_wurtzite_phase_meV_per_formula_unit": {"layered hexagonal (held flat)": {"r²SCAN+rVV10": 407.7, "r²SCAN": 416.7, "PBEsol": 383.3, "LDA": 394.6, "HSE06": 414.6, "methods_agree_on_the_sign": "yes"}, "rock salt": {"r²SCAN+rVV10": 656.7, "r²SCAN": 709.9, "PBEsol": 615.4, "LDA": 622.1, "HSE06": 719.6, "methods_agree_on_the_sign": "yes"}, "zinc blende": {"r²SCAN+rVV10": 1.4, "r²SCAN": 1.9, "PBEsol": 0.3, "LDA": -1.1, "HSE06": 5.7, "methods_agree_on_the_sign": "too close to tell"}}, "lowest_of_these": {"r²SCAN+rVV10": "wurtzite or zinc blende (within 2 meV)", "r²SCAN": "wurtzite or zinc blende (within 2 meV)", "PBEsol": "wurtzite or zinc blende (within 2 meV)", "LDA": "zinc blende or wurtzite (within 2 meV)", "HSE06": "wurtzite"}, "changes": {"from": "GaN, stress-free", "the layered hexagonal (held flat) phase's energy over the wurtzite phase's, in meV per formula unit": {"r²SCAN+rVV10": -82.5, "r²SCAN": -78.7, "PBEsol": -84.8, "LDA": -92.4, "HSE06": -75.1, "methods_agree_on_the_sign": "yes"}, "the rock salt phase's energy over the wurtzite phase's, in meV per formula unit": {"r²SCAN+rVV10": -234.6, "r²SCAN": -237.2, "PBEsol": -245.1, "LDA": -258.5, "HSE06": -235.5, "methods_agree_on_the_sign": "yes"}, "the zinc blende phase's energy over the wurtzite phase's, in meV per formula unit": {"r²SCAN+rVV10": -12.3, "r²SCAN": -12.1, "PBEsol": -11.3, "LDA": -11.9, "HSE06": -13.2, "methods_agree_on_the_sign": "yes"}, "the wurtzite phase's gap, in eV": {"r²SCAN+rVV10": -0.74, "r²SCAN": -0.74, "PBEsol": -0.74, "LDA": -0.78, "HSE06": -0.74, "methods_agree_on_the_sign": "yes"}, "the wurtzite phase's last filled and first empty levels, in eV": {"HSE06": [0.43, -0.31]}}, "phases": {"wurtzite": {"search": "PET-MAD relaxed 51 starts, of which 51 kept this phase, and r²SCAN+rVV10 refined 2.", "r²SCAN+rVV10": {"a_A": 3.197, "c_A": 5.183, "c_over_a": 1.621, "mean_u": 0.3778, "least_and_most_buckling_of_a_column_A": [0.54, 0.7], "volume_per_cation_site_A3": 22.94, "by_element": {"Ga": {"coordination": 3.9, "bond_A": 1.943, "bader_charge_e": 1.66}, "Mg": {"coordination": 3.9, "bond_A": 2.038, "bader_charge_e": 1.7}, "Ge": {"coordination": 3.9, "bond_A": 1.876, "bader_charge_e": 2.06}, "N": {"coordination": 3.9, "bond_A": 1.941, "bader_charge_e": -1.73}}}, "r²SCAN": {"a_A": 3.204, "c_A": 5.194}, "PBEsol": {"a_A": 3.204, "c_A": 5.197}, "LDA": {"a_A": 3.174, "c_A": 5.15}, "gap_eV": {"r²SCAN+rVV10": 1.63, "r²SCAN": 1.62, "PBEsol": 1.15, "LDA": 1.35, "HSE06": 2.52}}, "layered hexagonal (held flat)": {"r²SCAN+rVV10": {"a_A": 3.343, "c_A": 4.571, "c_over_a": 1.367, "mean_u": 0.5, "least_and_most_buckling_of_a_column_A": [0.0, 0.0], "volume_per_cation_site_A3": 22.12, "by_element": {"Ga": {"coordination": 3.8, "bond_A": 1.96, "bader_charge_e": 1.7}, "Mg": {"coordination": 4.4, "bond_A": 2.083, "bader_charge_e": 1.71}, "Ge": {"coordination": 4.0, "bond_A": 1.905, "bader_charge_e": 2.09}, "N": {"coordination": 3.8, "bond_A": 1.963, "bader_charge_e": -1.77}}}, "r²SCAN": {"a_A": 3.344, "c_A": 4.604}, "PBEsol": {"a_A": 3.353, "c_A": 4.581}, "LDA": {"a_A": 3.323, "c_A": 4.536}, "gap_eV": {"r²SCAN+rVV10": 1.43, "r²SCAN": 1.4, "PBEsol": 0.96, "LDA": 1.15, "HSE06": 2.26}, "last_filled_and_first_empty_levels'_shifts_from_the_wurtzite_phase_eV": {"HSE06": [0.22, -0.04]}}, "rock salt": {"search": "PET-MAD relaxed 51 starts, of which 51 kept this phase, and r²SCAN+rVV10 refined 2.", "r²SCAN+rVV10": {"a_A": 4.218, "volume_per_cation_site_A3": 18.76, "by_element": {"Ga": {"coordination": 5.9, "bond_A": 2.104, "bader_charge_e": 1.75}, "Ge": {"coordination": 5.9, "bond_A": 2.031, "bader_charge_e": 2.12}, "Mg": {"coordination": 6.0, "bond_A": 2.173, "bader_charge_e": 1.72}, "N": {"coordination": 5.8, "bond_A": 2.099, "bader_charge_e": -1.8}}}, "r²SCAN": {"a_A": 4.227}, "PBEsol": {"a_A": 4.231}, "LDA": {"a_A": 4.192}, "gap_eV": {"r²SCAN+rVV10": 1.4, "r²SCAN": 1.39, "PBEsol": 0.85, "LDA": 0.88, "HSE06": 2.14}, "last_filled_and_first_empty_levels'_shifts_from_the_wurtzite_phase_eV": {"HSE06": [-0.32, -0.71]}}, "zinc blende": {"search": "PET-MAD relaxed 51 starts, of which 51 kept this phase, and r²SCAN+rVV10 refined 2.", "r²SCAN+rVV10": {"a_A": 4.509, "volume_per_cation_site_A3": 22.92, "by_element": {"Ga": {"coordination": 3.9, "bond_A": 1.944, "bader_charge_e": 1.65}, "Ge": {"coordination": 4.0, "bond_A": 1.878, "bader_charge_e": 2.05}, "Mg": {"coordination": 4.0, "bond_A": 2.035, "bader_charge_e": 1.69}, "N": {"coordination": 3.9, "bond_A": 1.943, "bader_charge_e": -1.72}}}, "r²SCAN": {"a_A": 4.519}, "PBEsol": {"a_A": 4.52}, "LDA": {"a_A": 4.478}, "gap_eV": {"r²SCAN+rVV10": 1.95, "r²SCAN": 1.94, "PBEsol": 1.46, "LDA": 1.68, "HSE06": 2.84}, "last_filled_and_first_empty_levels'_shifts_from_the_wurtzite_phase_eV": {"HSE06": [-0.36, -0.04]}}}, "r²SCAN+rVV10_structure_of_the_wurtzite_phase": {"cell_A": [[9.591, 0.0, 0.0], [0.0, 11.075, 0.0], [0.0, 0.0, 10.366]], "fractional_positions": {"Ga": "0.9966 0.9964 0.9982; 0.1696 0.2464 0.0020; 0.0037 0.1641 0.2500; 0.0000 0.9993 0.5024; 0.1689 0.2495 0.5031; 0.0016 0.1666 0.7492; 0.1658 0.4147 0.7458; 0.9948 0.6674 0.2505; 0.1678 0.9202 0.2499; 0.0024 0.4991 0.5043; 0.9982 0.6665 0.7470; 0.1679 0.9166 0.7485; 0.3303 0.1640 0.2503; 0.4974 0.4166 0.2519; 0.4983 0.2471 0.5044; 0.3332 0.5016 0.0014; 0.5017 0.7502 0.9929; 0.5028 0.9226 0.2529; 0.5063 0.7561 0.5041; 0.4994 0.9147 0.7524; 0.8353 0.2488 0.9971; 0.6655 0.1655 0.2511; 0.6657 0.0010 0.5030; 0.8344 0.2456 0.5018; 0.6631 0.1687 0.7475; 0.8331 0.4157 0.7462; 0.6656 0.5000 0.9970; 0.8294 0.9203 0.2533; 0.6668 0.4999 0.5040; 0.8329 0.7543 0.5041; 0.6675 0.6663 0.7499; 0.8343 0.9205 0.7532", "Mg": "0.1669 0.4130 0.2487; 0.3359 0.9987 0.9947; 0.3352 0.0002 0.5016; 0.3358 0.1649 0.7479; 0.5013 0.4159 0.7478; 0.3348 0.6698 0.7468; 0.6660 0.0017 0.9953; 0.8288 0.7537 0.9953", "Ge": "0.0007 0.4993 0.9977; 0.1690 0.7475 0.9969; 0.1598 0.7520 0.5011; 0.4980 0.2535 0.9998; 0.3354 0.6647 0.2489; 0.3283 0.4959 0.5051; 0.8342 0.4157 0.2497; 0.6693 0.6671 0.2537", "N": "0.9983 0.9968 0.1891; 0.1651 0.2428 0.1865; 0.0012 0.1659 0.4375; 0.1687 0.4212 0.4438; 0.0017 0.0012 0.6880; 0.1590 0.2532 0.6880; 0.0021 0.1664 0.9394; 0.1616 0.4194 0.9431; 0.9874 0.5017 0.1819; 0.1707 0.7438 0.1859; 0.0024 0.6662 0.4385; 0.1586 0.9050 0.4356; 0.9984 0.5008 0.6901; 0.1570 0.7505 0.6778; 0.0111 0.6589 0.9413; 0.1586 0.9025 0.9399; 0.3342 0.9965 0.1957; 0.5013 0.2535 0.1860; 0.3330 0.1757 0.4349; 0.4941 0.4246 0.4394; 0.3324 0.9900 0.6958; 0.5071 0.2484 0.6831; 0.3405 0.1785 0.9462; 0.4983 0.4159 0.9509; 0.3392 0.5086 0.1911; 0.5022 0.7424 0.1949; 0.3257 0.6651 0.4352; 0.5091 0.9126 0.4362; 0.3261 0.4990 0.6797; 0.5101 0.7497 0.6839; 0.3274 0.6668 0.9472; 0.5022 0.9070 0.9364; 0.6678 0.0028 0.1935; 0.8335 0.2572 0.1894; 0.6676 0.1698 0.4369; 0.8358 0.4172 0.4310; 0.6686 0.0016 0.6897; 0.8348 0.2503 0.6888; 0.6617 0.1832 0.9393; 0.8402 0.4204 0.9403; 0.6722 0.5019 0.1948; 0.8260 0.7483 0.1976; 0.6690 0.6643 0.4337; 0.8340 0.9175 0.4414; 0.6767 0.5035 0.6854; 0.8348 0.7511 0.6903; 0.6596 0.6586 0.9374; 0.8390 0.9215 0.9341"}}, "run_times": ["one phase's search with PET-MAD, and its r²SCAN+rVV10 relaxations in our DFT code, 6 runs (96 atoms): 86 to 297 s each on 8 vCPUs (AMD EPYC 9755, Intel Xeon).", "one route's r²SCAN+rVV10 relaxations and elastic bands in our DFT code, with starts and steps from PET-MAD (96 atoms): 968 s on 8 vCPUs (AMD EPYC 9755).", "r²SCAN+rVV10 single points in our DFT code, with a search for lower electronic states and Bader charges (96 atoms): 641 s on 8 vCPUs (AMD EPYC 9755).", "the phases, bands and saddle relaxed again in r²SCAN, in our DFT code, with steps from PET-MAD (96 atoms): 793 s on 8 vCPUs (AMD EPYC 9755).", "r²SCAN single points in our DFT code, with a search for lower electronic states (96 atoms): 160 s on 8 vCPUs (AMD EPYC 9755).", "the phases, bands and saddle relaxed again in PBEsol, in our DFT code, with steps from PET-MAD (96 atoms): 383 s on 8 vCPUs (AMD EPYC 9755).", "PBEsol single points in our DFT code, with a search for lower electronic states (96 atoms): 118 s on 8 vCPUs (AMD EPYC 9755).", "the phases, bands and saddle relaxed again in LDA, in our DFT code, with steps from PET-MAD (96 atoms): 385 s on 8 vCPUs (AMD EPYC 9755).", "LDA single points in our DFT code, with a search for lower electronic states (96 atoms): 103 s on 8 vCPUs (AMD EPYC 9755).", "HSE06 single points in our DFT code, with a search for lower electronic states (96 atoms): 57 s on one H100."]}